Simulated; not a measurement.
{"material": "Zr₂Si on AlGaN₂(10-10)", "family": "contacts to nitride semiconductors", "design": {"semiconductor": "AlGaN2", "face": "(10-10)", "contact": "Zr2Si"}, "name": "Zr₂Si on AlGaN₂(10-10)", "semiconductor": "AlGaN2", "semiconductor_face": "(10-10)", "contact": "Zr2Si", "contact_structure": "relaxed from COD 2310931", "contact_space_group": "I4/mcm", "spin": "none, so any magnetic order is left out", "terminating_element": null, "segregated_element": null, "method": "Periodic cells of alternating semiconductor and contact, each with two interfaces and its own orientation of the contact, which takes the strain. The learned potential PET-MAD chose each cell's endings and arrangement. Our DFT code then relaxed all but the semiconductor's middle in r²SCAN (PAW, 480 eV). A barrier joins r²SCAN's Fermi level to the bulk's HSE06 band edges through the electrostatic potential in that middle, with spin–orbit coupling in the valence edge. It is the named face's, and the interface energy is the mean of that face's and the opposite one's. The interface energy is against the bulk semiconductor and the strained contact, whose strain energy is the learned potential's, at the chemical potentials given, which are in the middle of any range that is left free, and against the pure element for any added atoms. That with no reservoir has each cell at the potentials that favour it least, of those that the two crystals allow with the difference between the two mixed elements held as given. A relaxation has settled once its forces are under 0.12 eV/Å and the next step promises under 0.03 eV, or once they are under 0.35 eV/Å and two steps have gained under 0.03 eV.", "check_against_measurements": {"summary": "This method failed its comparison with measurements on such contacts. Against published electron barriers of 13 contacts on GaN and AlN, it was 1.16 eV off (root mean square), though studies of n-type and p-type layers differ by more than that among themselves. Within one study, the difference between two contacts was 1.00 eV off, which is worse than the 0.42 eV of predicting none. AlGaN₂, BN, most compounds and interface energies are unchecked. That comparison came before the search was made to favour stoichiometric faces, and a rerun of most of its cases was still worse than predicting none. The calculated gaps of GaN and AlN are 3.15 and 5.61 eV, against a measured 3.43 (Liu et al., MRS Proceedings) and 6.02 (Physical Review B 82, 075208, 2010). So these values are this method's, and aren't known to be a real contact's.", "properties": {}}, "notes": ["this face is nonpolar, but the ordered crystal's two sides differ, so the barrier is one side's, and is rough, as the potential's slope in the semiconductor's middle is followed in a straight line to the face", "every interface is clean and at 0 K; the search lets the outer 3 to 4 Å of each crystal mix, which for a reactive metal can take up most or all of the contact, as that may be only 11 Å thick", "the search is short and can miss the lowest arrangement, and the barriers have no image lowering or band bending", "the k-mesh is shifted to leave out the zone's centre, so states at a band's very edge aren't sampled; a negative barrier means that the Fermi level lies in the band, and its size is rough", "VASP supplied the band edges' small steps from the k-mesh to the true extrema, and the spin–orbit shift", "the two mixed elements' chemical potentials differ as the energies of formation of AlN and GaN do, or as nearly as the contact allows", "in choosing the cells, any more or less N than a stoichiometric face has was priced at whichever end of the semiconductor's range of chemical potentials favours it least", "AlGaN₂ is an ordered crystal, which stands for the alloy with equal parts"], "caution": "Some of these results are doubtful; see the notes after them.", "electron_barrier_eV": 1.51, "hole_barrier_eV": 2.67, "hse06_band_gap_eV": 4.18, "interface_energy_J_per_m2": 0.11, "interface_energy_with_no_reservoir_J_per_m2": 0.75, "values_are": "means over the cells", "cells_without_a_result": 0, "barrier_standard_error_eV": 0.18, "barrier_standard_error_is": "from these cells' scatter", "chemical_potentials_against_the_elements_eV": {"Al": -2.6, "Ga": -0.65, "N": -0.65, "Zr": -0.63, "Si": -1.25}, "cells": [{"contact_face": "(110)", "contact_strains_percent": [0.6, -3.7], "area_angstrom2": 48.1, "formula": "Al21Ga23N48Si12Zr27", "electron_barrier_eV": 2.03, "hole_barrier_eV": 2.15, "interface_energy_J_per_m2": 0.06, "rough_electron_barrier_at_the_opposite_face_eV": 1.47, "k_mesh": [6, 4, 1], "largest_force_eV_per_angstrom": 0.106, "relaxation_settled": true, "thickest_mixed_layer_angstrom": 0.5, "contact_atoms": 39, "contact_atoms_over_3.6_angstrom_from_the_semiconductors": 19, "structure_from_the_learned_potential": {"lattice_angstrom": [[0.0, 5.098, 0.0], [-9.436, 0.0, 0.0], [3.146, 2.495, 36.422]], "species": ["Zr", "Zr", "Si", "Si", "Si", "Si", "Zr", "Zr", "Zr", "Zr", "N", "Zr", "Zr", "N", "N", "Ga", "N", "N", "Al", "N", "Al", "N", "Al", "N", "Ga", "N", "N", "Ga", "Ga", "Al", "N", "Al", "N", "Al", "N", "Ga", "N", "Ga", "N", "Ga", "N", "Al", "N", "Al", "N", "Al", "N", "Ga", "N", "Ga", "N", "Ga", "N", "Al", "N", "Al", "N", "Al", "N", "Ga", "N", "Ga", "N", "Ga", "N", "Al", "N", "Al", "N", "Al", "N", "Ga", "N", "Ga", "N", "Ga", "N", "Al", "N", "Al", "N", "Al", "N", "Ga", "N", "Ga", "N", "Ga", "N", "N", "Al", "Al", "Al", "N", "N", "N", "Ga", "Ga", "N", "N", "Ga", "N", "N", "Zr", "Zr", "Zr", "Ga", "Zr", "Zr", "Si", "Si", "Si", "Si", "Zr", "Zr", "Zr", "Zr", "Zr", "Zr", "Zr", "Zr", "Si", "Si", "Si", "Si", "Zr", "Zr", "Zr", "Zr", "Zr", "Zr"], "cartesian_positions_angstrom": [[-4.654, 0.365, -14.576], [-9.385, 2.904, -14.494], [-2.212, 4.202, -13.829], [-2.231, 1.609, -13.796], [-7.098, 1.654, -13.718], [-7.098, 4.178, -13.71], [-4.668, 2.939, -13.008], [-9.396, 0.358, -12.322], [-6.171, 0.41, -11.531], [-3.186, 0.259, -11.543], [-3.38, 3.127, -11.251], [-7.775, 2.996, -11.004], [-1.458, 2.79, -10.784], [-7.977, 0.299, -10.574], [-1.449, 0.615, -10.503], [-4.971, 2.636, -10.247], [-4.672, 0.646, -10.155], [-7.859, 3.175, -8.795], [-7.889, 5.094, -8.688], [-1.56, 3.241, -8.713], [-1.54, 0.056, -8.645], [-4.736, 3.234, -8.483], [-4.709, 5.108, -8.444], [-9.42, 0.59, -7.742], [-9.411, 2.553, -7.779], [-6.347, 0.576, -7.699], [-3.09, 0.595, -7.679], [-3.108, 2.552, -7.71], [-6.357, 2.534, -7.695], [-6.309, 0.004, -5.876], [-6.307, 3.211, -5.903], [-3.128, 0.008, -5.867], [-3.137, 3.216, -5.907], [-9.432, 0.012, -5.906], [-9.432, 3.207, -5.957], [-7.864, 2.55, -4.994], [-7.864, 0.584, -4.994], [-4.718, 2.55, -4.994], [-4.718, 0.584, -4.994], [-1.573, 2.55, -4.994], [-1.573, 0.584, -4.994], [-4.718, 0.012, -3.178], [-4.718, 3.217, -3.178], [-1.573, 0.012, -3.178], [-1.573, 3.217, -3.178], [-7.864, 0.012, -3.178], [-7.864, 3.217, -3.178], [-6.291, 2.55, -2.27], [-6.291, 0.584, -2.27], [-3.145, 2.55, -2.27], [-3.145, 0.584, -2.27], [-9.436, 2.55, -2.27], [-9.436, 0.584, -2.27], [-3.145, 0.012, -0.454], [-3.145, 3.217, -0.454], [-9.436, 0.012, -0.454], [-9.436, 3.217, -0.454], [-6.291, 0.012, -0.454], [-6.291, 3.217, -0.454], [-4.718, 2.55, 0.454], [-4.718, 0.584, 0.454], [-1.573, 2.55, 0.454], [-1.573, 0.584, 0.454], [-7.864, 2.55, 0.454], [-7.864, 0.584, 0.454], [-1.573, 0.012, 2.27], [-1.573, 3.217, 2.27], [-7.864, 0.012, 2.27], [-7.864, 3.217, 2.27], [-4.718, 0.012, 2.27], [-4.718, 3.217, 2.27], [-3.145, 2.55, 3.178], [-3.145, 0.584, 3.178], [-9.436, 2.55, 3.178], [-9.436, 0.584, 3.178], [-6.291, 2.55, 3.178], [-6.291, 0.584, 3.178], [-9.436, 0.012, 4.994], [-9.436, 3.217, 4.994], [-6.291, 0.012, 4.994], [-6.291, 3.217, 4.994], [-3.145, 0.012, 4.994], [-3.145, 3.217, 4.994], [-1.579, 2.548, 5.866], [-1.576, 0.591, 5.901], [-7.859, 2.544, 5.898], [-7.872, 0.582, 5.906], [-4.71, 2.544, 5.882], [-4.714, 0.586, 5.901], [-1.592, 3.241, 7.678], [-1.588, 5.13, 7.703], [-4.737, 5.12, 7.72], [-7.844, 5.126, 7.727], [-4.68, 3.233, 7.711], [-7.849, 3.224, 7.781], [-6.295, 0.605, 8.543], [-6.205, 2.485, 8.566], [-0.055, 2.573, 8.548], [-0.013, 0.617, 8.6], [-3.153, 0.62, 8.622], [-3.12, 2.587, 8.625], [-0.139, 3.167, 10.382], [-3.111, 3.147, 10.479], [-0.021, 0.27, 10.737], [-3.24, 0.222, 10.755], [-7.636, 2.878, 11.048], [-4.937, 2.884, 11.181], [-1.544, 2.868, 12.008], [-6.215, 0.308, 12.214], [-8.583, 1.559, 13.197], [-8.563, 4.148, 13.233], [-3.886, 1.539, 13.264], [-3.904, 4.164, 13.314], [-1.529, 0.283, 13.938], [-6.23, 2.847, 14.079], [-0.039, 2.849, 15.564], [-4.761, 0.312, 15.598], [-7.736, 0.308, 15.569], [-2.999, 2.846, 15.575], [-6.235, 2.856, 17.08], [-1.518, 0.305, 17.05], [-8.602, 4.13, 17.939], [-3.871, 1.58, 17.959], [-8.602, 1.578, 17.942], [-3.872, 4.129, 17.958], [-1.519, 2.854, 18.826], [-6.234, 0.305, 18.839], [-0.017, 0.303, 20.32], [-4.766, 2.857, 20.331], [-7.693, 2.86, 20.293], [-3.037, 0.311, 20.346]]}, "structure_relaxed_in_r2scan": {"lattice_angstrom": [[0.0, 5.098, 0.0], [-9.436, 0.0, 0.0], [3.162, 2.537, 36.377]], "species": ["Zr", "Zr", "Si", "Si", "Si", "Si", "Zr", "Zr", "Zr", "Zr", "N", "Zr", "Zr", "N", "N", "Ga", "N", "N", "Al", "N", "Al", "N", "Al", "N", "Ga", "N", "N", "Ga", "Ga", "Al", "N", "Al", "N", "Al", "N", "Ga", "N", "Ga", "N", "Ga", "N", "Al", "N", "Al", "N", "Al", "N", "Ga", "N", "Ga", "N", "Ga", "N", "Al", "N", "Al", "N", "Al", "N", "Ga", "N", "Ga", "N", "Ga", "N", "Al", "N", "Al", "N", "Al", "N", "Ga", "N", "Ga", "N", "Ga", "N", "Al", "N", "Al", "N", "Al", "N", "Ga", "N", "Ga", "N", "Ga", "N", "N", "Al", "Al", "Al", "N", "N", "N", "Ga", "Ga", "N", "N", "Ga", "N", "N", "Zr", "Zr", "Zr", "Ga", "Zr", "Zr", "Si", "Si", "Si", "Si", "Zr", "Zr", "Zr", "Zr", "Zr", "Zr", "Zr", "Zr", "Si", "Si", "Si", "Si", "Zr", "Zr", "Zr", "Zr", "Zr", "Zr"], "cartesian_positions_angstrom": [[-4.698, 0.361, -14.591], [-9.422, 2.907, -14.471], [-2.252, 4.228, -13.842], [-2.274, 1.608, -13.806], [-7.121, 1.647, -13.709], [-7.122, 4.169, -13.697], [-4.7, 2.934, -13.012], [-9.417, 0.368, -12.288], [-6.193, 0.382, -11.517], [-3.196, 0.3, -11.525], [-3.41, 3.138, -11.282], [-7.831, 2.911, -10.954], [-1.463, 2.849, -10.809], [-7.969, 0.44, -10.548], [-1.438, 0.539, -10.52], [-5.019, 2.672, -10.271], [-4.693, 0.663, -10.152], [-7.868, 3.195, -8.776], [-7.89, 5.116, -8.693], [-1.552, 3.221, -8.712], [-1.539, 0.04, -8.659], [-4.738, 3.24, -8.484], [-4.715, 5.112, -8.454], [-9.428, 0.598, -7.736], [-9.417, 2.554, -7.775], [-6.346, 0.589, -7.688], [-3.088, 0.592, -7.677], [-3.112, 2.548, -7.729], [-6.355, 2.544, -7.699], [-6.31, 0.009, -5.884], [-6.306, 3.216, -5.891], [-3.127, 0.005, -5.879], [-3.136, 3.211, -5.905], [-9.433, 0.013, -5.917], [-9.432, 3.209, -5.939], [-7.864, 2.55, -4.994], [-7.864, 0.584, -4.994], [-4.718, 2.55, -4.994], [-4.718, 0.584, -4.994], [-1.573, 2.55, -4.994], [-1.573, 0.584, -4.994], [-4.718, 0.012, -3.178], [-4.718, 3.217, -3.178], [-1.573, 0.012, -3.178], [-1.573, 3.217, -3.178], [-7.864, 0.012, -3.178], [-7.864, 3.217, -3.178], [-6.291, 2.55, -2.27], [-6.291, 0.584, -2.27], [-3.145, 2.55, -2.27], [-3.145, 0.584, -2.27], [-9.436, 2.55, -2.27], [-9.436, 0.584, -2.27], [-3.145, 0.012, -0.454], [-3.145, 3.217, -0.454], [-9.436, 0.012, -0.454], [-9.436, 3.217, -0.454], [-6.291, 0.012, -0.454], [-6.291, 3.217, -0.454], [-4.718, 2.55, 0.454], [-4.718, 0.584, 0.454], [-1.573, 2.55, 0.454], [-1.573, 0.584, 0.454], [-7.864, 2.55, 0.454], [-7.864, 0.584, 0.454], [-1.573, 0.012, 2.27], [-1.573, 3.217, 2.27], [-7.864, 0.012, 2.27], [-7.864, 3.217, 2.27], [-4.718, 0.012, 2.27], [-4.718, 3.217, 2.27], [-3.145, 2.55, 3.178], [-3.145, 0.584, 3.178], [-9.436, 2.55, 3.178], [-9.436, 0.584, 3.178], [-6.291, 2.55, 3.178], [-6.291, 0.584, 3.178], [-9.436, 0.012, 4.994], [-9.436, 3.217, 4.994], [-6.291, 0.012, 4.994], [-6.291, 3.217, 4.994], [-3.145, 0.012, 4.994], [-3.145, 3.217, 4.994], [-1.581, 2.546, 5.873], [-1.576, 0.594, 5.885], [-7.854, 2.544, 5.919], [-7.874, 0.584, 5.893], [-4.713, 2.543, 5.896], [-4.71, 0.589, 5.882], [-1.594, 3.241, 7.669], [-1.594, 5.123, 7.7], [-4.741, 5.123, 7.721], [-7.848, 5.123, 7.74], [-4.683, 3.237, 7.704], [-7.84, 3.221, 7.789], [-6.296, 0.609, 8.515], [-6.187, 2.481, 8.607], [-0.054, 2.558, 8.54], [-0.029, 0.602, 8.584], [-3.152, 0.625, 8.607], [-3.122, 2.591, 8.626], [-0.194, 3.053, 10.39], [-3.15, 3.165, 10.474], [-0.068, 0.346, 10.733], [-3.235, 0.239, 10.732], [-7.683, 2.933, 11.023], [-4.984, 2.95, 11.203], [-1.57, 2.911, 11.988], [-6.248, 0.362, 12.235], [-8.605, 1.612, 13.2], [-8.598, 4.201, 13.218], [-3.919, 1.576, 13.26], [-3.934, 4.228, 13.323], [-1.547, 0.348, 13.938], [-6.249, 2.903, 14.066], [-0.05, 2.906, 15.564], [-4.799, 0.364, 15.584], [-7.775, 0.359, 15.553], [-3.021, 2.897, 15.557], [-6.249, 2.906, 17.065], [-1.537, 0.355, 17.047], [-8.617, 4.186, 17.915], [-3.893, 1.63, 17.936], [-8.618, 1.625, 17.917], [-3.892, 4.18, 17.933], [-1.532, 2.907, 18.792], [-6.254, 0.357, 18.818], [-0.042, 0.351, 20.286], [-4.774, 2.903, 20.296], [-7.706, 2.911, 20.245], [-3.073, 0.356, 20.314]]}}, {"contact_face": "(110)", "contact_strains_percent": [2.5, -5.4], "area_angstrom2": 48.1, "formula": "Al23Ga24N52Si12Zr27", "electron_barrier_eV": 1.35, "hole_barrier_eV": 2.84, "interface_energy_J_per_m2": -0.12, "rough_electron_barrier_at_the_opposite_face_eV": 1.58, "k_mesh": [6, 4, 1], "largest_force_eV_per_angstrom": 0.089, "relaxation_settled": true, "thickest_mixed_layer_angstrom": 1.1, "contact_atoms": 39, "contact_atoms_over_3.6_angstrom_from_the_semiconductors": 23, "structure_from_the_learned_potential": {"lattice_angstrom": [[0.0, 5.098, 0.0], [-9.436, 0.0, 0.0], [-2.652, -1.102, 38.076]], "species": ["Zr", "Zr", "Si", "Si", "Si", "Si", "Zr", "Zr", "N", "Zr", "Zr", "Zr", "Ga", "N", "N", "Ga", "N", "N", "N", "Al", "Al", "N", "Al", "N", "Ga", "N", "N", "Ga", "Ga", "Al", "N", "Al", "N", "Al", "N", "Ga", "N", "Ga", "N", "Ga", "N", "Al", "N", "Al", "N", "Al", "N", "Ga", "N", "Ga", "N", "Ga", "N", "Al", "N", "Al", "N", "Al", "N", "Ga", "N", "Ga", "N", "Ga", "N", "Al", "N", "Al", "N", "Al", "N", "Ga", "N", "Ga", "N", "Ga", "N", "Al", "N", "Al", "N", "Al", "N", "Ga", "N", "Ga", "N", "Ga", "N", "Al", "Al", "Al", "N", "N", "N", "N", "N", "Ga", "Ga", "N", "Ga", "Al", "N", "Al", "Zr", "N", "N", "N", "Ga", "N", "N", "Zr", "Zr", "Zr", "Zr", "Zr", "Si", "Si", "Si", "Si", "Zr", "Zr", "Zr", "Zr", "Zr", "Zr", "Zr", "Zr", "Si", "Si", "Si", "Si", "Zr", "Zr", "Zr", "Zr", "Zr", "Zr"], "cartesian_positions_angstrom": [[-3.901, 1.476, -14.617], [-8.486, 4.095, -14.584], [-1.539, 0.199, -13.877], [-3.804, 4.033, -13.828], [-8.442, 1.554, -13.695], [-6.163, 2.802, -13.561], [-1.428, 2.749, -13.074], [-6.246, 0.224, -12.223], [-6.033, 3.087, -11.722], [-0.068, 0.155, -11.575], [-3.107, 0.133, -11.486], [-7.877, 2.707, -10.798], [-4.522, 2.579, -10.551], [-7.746, 0.577, -10.494], [-4.8, 0.612, -10.466], [-1.59, 2.68, -10.387], [-1.565, 0.642, -10.216], [-7.866, 3.219, -8.729], [-4.721, 3.213, -8.715], [-4.749, 5.115, -8.65], [-7.832, 5.131, -8.645], [-1.58, 3.224, -8.553], [-1.574, 5.111, -8.481], [-6.289, 0.586, -7.725], [-6.29, 2.547, -7.762], [-9.394, 0.586, -7.697], [-3.189, 0.583, -7.695], [-9.414, 2.544, -7.713], [-3.179, 2.54, -7.703], [-6.29, 0.01, -5.896], [-6.291, 3.208, -5.947], [-3.158, 0.007, -5.876], [-3.153, 3.214, -5.908], [-9.422, 0.008, -5.875], [-9.43, 3.213, -5.915], [-7.864, 2.55, -4.994], [-7.864, 0.584, -4.994], [-4.718, 2.55, -4.994], [-4.718, 0.584, -4.994], [-1.573, 2.55, -4.994], [-1.573, 0.584, -4.994], [-4.718, 0.012, -3.178], [-4.718, 3.217, -3.178], [-1.573, 0.012, -3.178], [-1.573, 3.217, -3.178], [-7.864, 0.012, -3.178], [-7.864, 3.217, -3.178], [-6.291, 2.55, -2.27], [-6.291, 0.584, -2.27], [-3.145, 2.55, -2.27], [-3.145, 0.584, -2.27], [-9.436, 2.55, -2.27], [-9.436, 0.584, -2.27], [-3.145, 0.012, -0.454], [-3.145, 3.217, -0.454], [-9.436, 0.012, -0.454], [-9.436, 3.217, -0.454], [-6.291, 0.012, -0.454], [-6.291, 3.217, -0.454], [-4.718, 2.55, 0.454], [-4.718, 0.584, 0.454], [-1.573, 2.55, 0.454], [-1.573, 0.584, 0.454], [-7.864, 2.55, 0.454], [-7.864, 0.584, 0.454], [-1.573, 0.012, 2.27], [-1.573, 3.217, 2.27], [-7.864, 0.012, 2.27], [-7.864, 3.217, 2.27], [-4.718, 0.012, 2.27], [-4.718, 3.217, 2.27], [-3.145, 2.55, 3.178], [-3.145, 0.584, 3.178], [-9.436, 2.55, 3.178], [-9.436, 0.584, 3.178], [-6.291, 2.55, 3.178], [-6.291, 0.584, 3.178], [-9.436, 0.012, 4.994], [-9.436, 3.217, 4.994], [-6.291, 0.012, 4.994], [-6.291, 3.217, 4.994], [-3.145, 0.012, 4.994], [-3.145, 3.217, 4.994], [-1.576, 2.554, 5.885], [-1.574, 0.592, 5.89], [-7.852, 2.553, 5.899], [-7.849, 0.589, 5.898], [-4.728, 2.559, 5.913], [-4.732, 0.588, 5.92], [-1.567, 5.114, 7.664], [-7.817, 5.101, 7.674], [-4.766, 5.113, 7.707], [-7.818, 3.214, 7.742], [-1.584, 3.223, 7.732], [-4.756, 3.221, 7.781], [-9.395, 0.601, 8.502], [-3.171, 0.62, 8.548], [-9.414, 2.55, 8.589], [-3.16, 2.595, 8.63], [-6.301, 0.583, 8.73], [-6.304, 2.565, 8.776], [-9.334, 5.071, 10.214], [-9.388, 3.219, 10.373], [-6.398, 5.118, 10.549], [-3.25, 0.124, 10.568], [-3.214, 3.086, 10.568], [-6.323, 3.211, 10.651], [-1.393, 0.648, 11.099], [-1.48, 2.666, 11.461], [-7.961, 0.366, 11.568], [-4.997, 0.591, 11.697], [-4.821, 2.745, 12.081], [-8.029, 2.957, 12.091], [-0.391, 0.384, 12.888], [-6.456, 0.408, 13.549], [-1.658, 2.925, 14.245], [-6.433, 2.958, 14.553], [-4.138, 4.191, 14.71], [-8.62, 1.786, 14.799], [-1.936, 0.358, 15.002], [-8.76, 4.297, 15.687], [-4.215, 1.663, 15.721], [-7.198, 1.657, 17.17], [-2.593, 4.134, 17.246], [-0.928, 1.75, 17.218], [-5.715, 4.26, 17.144], [-8.815, 4.25, 18.677], [-4.133, 1.668, 18.697], [-1.736, 0.422, 19.562], [-6.493, 2.952, 19.572], [-8.812, 1.699, 19.598], [-4.132, 4.225, 19.606], [-1.732, 2.972, 20.485], [-6.494, 0.398, 20.488], [-0.145, 0.365, 21.992], [-4.902, 2.87, 21.913], [-3.29, 0.474, 21.961], [-8.089, 2.991, 22.015]]}, "structure_relaxed_in_r2scan": {"lattice_angstrom": [[0.0, 5.098, 0.0], [-9.436, 0.0, 0.0], [-2.626, -1.13, 38.003]], "species": ["Zr", "Zr", "Si", "Si", "Si", "Si", "Zr", "Zr", "N", "Zr", "Zr", "Zr", "Ga", "N", "N", "Ga", "N", "N", "N", "Al", "Al", "N", "Al", "N", "Ga", "N", "N", "Ga", "Ga", "Al", "N", "Al", "N", "Al", "N", "Ga", "N", "Ga", "N", "Ga", "N", "Al", "N", "Al", "N", "Al", "N", "Ga", "N", "Ga", "N", "Ga", "N", "Al", "N", "Al", "N", "Al", "N", "Ga", "N", "Ga", "N", "Ga", "N", "Al", "N", "Al", "N", "Al", "N", "Ga", "N", "Ga", "N", "Ga", "N", "Al", "N", "Al", "N", "Al", "N", "Ga", "N", "Ga", "N", "Ga", "N", "Al", "Al", "Al", "N", "N", "N", "N", "N", "Ga", "Ga", "N", "Ga", "Al", "N", "Al", "Zr", "N", "N", "N", "Ga", "N", "N", "Zr", "Zr", "Zr", "Zr", "Zr", "Si", "Si", "Si", "Si", "Zr", "Zr", "Zr", "Zr", "Zr", "Zr", "Zr", "Zr", "Si", "Si", "Si", "Si", "Zr", "Zr", "Zr", "Zr", "Zr", "Zr"], "cartesian_positions_angstrom": [[-3.881, 1.512, -14.652], [-8.53, 4.097, -14.551], [-1.525, 0.234, -13.861], [-3.829, 4.064, -13.818], [-8.516, 1.576, -13.681], [-6.122, 2.85, -13.598], [-1.54, 2.787, -13.028], [-6.263, 0.286, -12.204], [-6.039, 3.053, -11.766], [-0.067, 0.191, -11.55], [-3.074, 0.241, -11.505], [-7.869, 2.766, -10.838], [-4.486, 2.587, -10.61], [-7.747, 0.609, -10.476], [-4.807, 0.594, -10.488], [-1.526, 2.674, -10.368], [-1.561, 0.62, -10.168], [-7.868, 3.228, -8.72], [-4.713, 3.208, -8.733], [-4.74, 5.111, -8.678], [-7.839, 5.139, -8.66], [-1.577, 3.216, -8.518], [-1.571, 5.096, -8.463], [-6.285, 0.591, -7.728], [-6.288, 2.55, -7.791], [-9.389, 0.591, -7.674], [-3.194, 0.582, -7.679], [-9.401, 2.545, -7.715], [-3.182, 2.537, -7.716], [-6.29, 0.011, -5.918], [-6.289, 3.206, -5.941], [-3.162, 0.005, -5.885], [-3.155, 3.21, -5.895], [-9.42, 0.007, -5.882], [-9.428, 3.213, -5.893], [-7.864, 2.55, -4.994], [-7.864, 0.584, -4.994], [-4.718, 2.55, -4.994], [-4.718, 0.584, -4.994], [-1.573, 2.55, -4.994], [-1.573, 0.584, -4.994], [-4.718, 0.012, -3.178], [-4.718, 3.217, -3.178], [-1.573, 0.012, -3.178], [-1.573, 3.217, -3.178], [-7.864, 0.012, -3.178], [-7.864, 3.217, -3.178], [-6.291, 2.55, -2.27], [-6.291, 0.584, -2.27], [-3.145, 2.55, -2.27], [-3.145, 0.584, -2.27], [-9.436, 2.55, -2.27], [-9.436, 0.584, -2.27], [-3.145, 0.012, -0.454], [-3.145, 3.217, -0.454], [-9.436, 0.012, -0.454], [-9.436, 3.217, -0.454], [-6.291, 0.012, -0.454], [-6.291, 3.217, -0.454], [-4.718, 2.55, 0.454], [-4.718, 0.584, 0.454], [-1.573, 2.55, 0.454], [-1.573, 0.584, 0.454], [-7.864, 2.55, 0.454], [-7.864, 0.584, 0.454], [-1.573, 0.012, 2.27], [-1.573, 3.217, 2.27], [-7.864, 0.012, 2.27], [-7.864, 3.217, 2.27], [-4.718, 0.012, 2.27], [-4.718, 3.217, 2.27], [-3.145, 2.55, 3.178], [-3.145, 0.584, 3.178], [-9.436, 2.55, 3.178], [-9.436, 0.584, 3.178], [-6.291, 2.55, 3.178], [-6.291, 0.584, 3.178], [-9.436, 0.012, 4.994], [-9.436, 3.217, 4.994], [-6.291, 0.012, 4.994], [-6.291, 3.217, 4.994], [-3.145, 0.012, 4.994], [-3.145, 3.217, 4.994], [-1.578, 2.553, 5.902], [-1.576, 0.593, 5.879], [-7.852, 2.552, 5.909], [-7.849, 0.591, 5.881], [-4.726, 2.558, 5.932], [-4.731, 0.588, 5.911], [-1.578, 5.115, 7.682], [-7.819, 5.106, 7.678], [-4.762, 5.111, 7.726], [-7.818, 3.218, 7.721], [-1.592, 3.221, 7.72], [-4.752, 3.216, 7.772], [-9.398, 0.611, 8.481], [-3.174, 0.606, 8.556], [-9.417, 2.556, 8.592], [-3.159, 2.58, 8.661], [-6.308, 0.585, 8.714], [-6.308, 2.563, 8.778], [-9.321, 5.099, 10.217], [-9.386, 3.251, 10.336], [-6.401, 5.12, 10.56], [-3.247, 0.128, 10.631], [-3.205, 3.095, 10.561], [-6.322, 3.216, 10.608], [-1.38, 0.698, 11.071], [-1.45, 2.715, 11.457], [-7.967, 0.416, 11.551], [-5.004, 0.565, 11.705], [-4.865, 2.781, 12.089], [-8.009, 2.97, 12.07], [-0.386, 0.389, 12.871], [-6.448, 0.413, 13.552], [-1.664, 2.956, 14.218], [-6.438, 2.971, 14.562], [-4.13, 4.221, 14.739], [-8.635, 1.803, 14.797], [-1.937, 0.374, 14.98], [-8.782, 4.305, 15.664], [-4.19, 1.698, 15.674], [-7.193, 1.648, 17.15], [-2.551, 4.154, 17.229], [-0.94, 1.764, 17.173], [-5.703, 4.268, 17.115], [-8.803, 4.249, 18.644], [-4.102, 1.68, 18.648], [-1.718, 0.43, 19.537], [-6.466, 2.965, 19.517], [-8.818, 1.698, 19.557], [-4.129, 4.234, 19.545], [-1.727, 2.978, 20.457], [-6.483, 0.414, 20.424], [-0.159, 0.38, 21.958], [-4.88, 2.88, 21.856], [-3.304, 0.48, 21.898], [-8.063, 3.004, 21.932]]}}, {"contact_face": "(112)", "contact_strains_percent": [0.6, -5.3], "area_angstrom2": 48.1, "formula": "Al27Ga28N58Si10Zr21", "electron_barrier_eV": 1.45, "hole_barrier_eV": 2.73, "interface_energy_J_per_m2": 0.15, "rough_electron_barrier_at_the_opposite_face_eV": 1.59, "k_mesh": [6, 4, 1], "largest_force_eV_per_angstrom": 0.094, "relaxation_settled": true, "thickest_mixed_layer_angstrom": 2.6, "contact_atoms": 31, "contact_atoms_over_3.6_angstrom_from_the_semiconductors": 14, "structure_from_the_learned_potential": {"lattice_angstrom": [[0.0, 5.098, 0.0], [-9.436, 0.0, 0.0], [-3.136, -0.238, 37.891]], "species": ["Zr", "Zr", "Si", "Si", "Zr", "Zr", "Zr", "Zr", "N", "Ga", "Ga", "N", "N", "N", "Al", "N", "N", "Al", "Al", "N", "N", "Ga", "Ga", "N", "Ga", "N", "N", "Al", "Al", "Al", "N", "N", "N", "N", "Ga", "Ga", "Ga", "Al", "N", "Al", "N", "Al", "N", "Ga", "N", "Ga", "N", "Ga", "N", "Al", "N", "Al", "N", "Al", "N", "Ga", "N", "Ga", "N", "Ga", "N", "Al", "N", "Al", "N", "Al", "N", "Ga", "N", "Ga", "N", "Ga", "N", "Al", "N", "Al", "N", "Al", "N", "Ga", "N", "Ga", "N", "Ga", "N", "Al", "N", "Al", "N", "Al", "N", "Ga", "N", "Ga", "N", "Ga", "N", "Al", "Al", "Al", "N", "N", "N", "N", "N", "N", "Ga", "Ga", "Ga", "Al", "Al", "Al", "N", "N", "N", "N", "N", "Ga", "Ga", "N", "Zr", "Zr", "Zr", "Si", "Si", "N", "Zr", "Zr", "Si", "Si", "Zr", "Zr", "Zr", "Zr", "Si", "Si", "Zr", "Zr", "Zr", "Zr", "Si", "Si", "Zr", "Zr"], "cartesian_positions_angstrom": [[-6.293, 3.346, -16.681], [-1.574, 2.094, -15.905], [-8.542, 3.269, -15.153], [-4.047, 3.267, -15.154], [-7.908, 0.691, -14.694], [-4.675, 0.688, -14.692], [-1.573, 4.837, -14.218], [-6.293, 3.236, -13.504], [-6.294, 0.381, -13.252], [-2.932, 2.454, -13.132], [-0.209, 2.455, -13.129], [-3.175, 0.534, -13.095], [-9.408, 0.534, -13.093], [-6.291, 3.24, -11.392], [-6.29, 0.072, -11.355], [-3.137, 3.182, -11.36], [-0.008, 3.182, -11.357], [-3.164, 5.075, -11.313], [-9.416, 5.075, -11.312], [-4.728, 0.586, -10.442], [-7.854, 0.587, -10.441], [-4.73, 2.541, -10.455], [-7.852, 2.541, -10.453], [-1.573, 0.552, -10.43], [-1.573, 2.511, -10.394], [-4.718, 3.207, -8.651], [-7.864, 3.208, -8.65], [-4.723, 5.102, -8.612], [-7.857, 5.102, -8.611], [-1.572, 5.093, -8.6], [-1.573, 3.201, -8.618], [-3.15, 0.577, -7.72], [-9.432, 0.577, -7.72], [-6.291, 0.582, -7.718], [-6.291, 2.546, -7.718], [-3.153, 2.54, -7.709], [-9.429, 2.54, -7.709], [-6.29, 0.009, -5.891], [-6.291, 3.212, -5.914], [-3.146, 0.008, -5.891], [-3.147, 3.212, -5.909], [-9.434, 0.008, -5.891], [-9.435, 3.212, -5.909], [-7.864, 2.55, -4.994], [-7.864, 0.584, -4.994], [-4.718, 2.55, -4.994], [-4.718, 0.584, -4.994], [-1.573, 2.55, -4.994], [-1.573, 0.584, -4.994], [-4.718, 0.012, -3.178], [-4.718, 3.217, -3.178], [-1.573, 0.012, -3.178], [-1.573, 3.217, -3.178], [-7.864, 0.012, -3.178], [-7.864, 3.217, -3.178], [-6.291, 2.55, -2.27], [-6.291, 0.584, -2.27], [-3.145, 2.55, -2.27], [-3.145, 0.584, -2.27], [-9.436, 2.55, -2.27], [-9.436, 0.584, -2.27], [-3.145, 0.012, -0.454], [-3.145, 3.217, -0.454], [-9.436, 0.012, -0.454], [-9.436, 3.217, -0.454], [-6.291, 0.012, -0.454], [-6.291, 3.217, -0.454], [-4.718, 2.55, 0.454], [-4.718, 0.584, 0.454], [-1.573, 2.55, 0.454], [-1.573, 0.584, 0.454], [-7.864, 2.55, 0.454], [-7.864, 0.584, 0.454], [-1.573, 0.012, 2.27], [-1.573, 3.217, 2.27], [-7.864, 0.012, 2.27], [-7.864, 3.217, 2.27], [-4.718, 0.012, 2.27], [-4.718, 3.217, 2.27], [-3.145, 2.55, 3.178], [-3.145, 0.584, 3.178], [-9.436, 2.55, 3.178], [-9.436, 0.584, 3.178], [-6.291, 2.55, 3.178], [-6.291, 0.584, 3.178], [-9.436, 0.012, 4.994], [-9.436, 3.217, 4.994], [-6.291, 0.012, 4.994], [-6.291, 3.217, 4.994], [-3.145, 0.012, 4.994], [-3.145, 3.217, 4.994], [-1.573, 2.553, 5.892], [-1.576, 0.588, 5.91], [-7.863, 2.553, 5.892], [-7.861, 0.588, 5.909], [-4.718, 2.549, 5.883], [-4.718, 0.588, 5.904], [-4.717, 5.104, 7.698], [-7.856, 5.11, 7.708], [-1.579, 5.11, 7.708], [-4.718, 3.215, 7.713], [-7.858, 3.216, 7.735], [-1.578, 3.216, 7.736], [0.0, 0.591, 8.607], [-6.277, 0.582, 8.631], [-3.159, 0.582, 8.631], [-6.277, 2.543, 8.607], [-3.159, 2.543, 8.608], [0.0, 2.549, 8.606], [-9.435, 5.138, 10.396], [-6.267, 5.118, 10.434], [-3.168, 5.118, 10.434], [-6.262, 3.22, 10.446], [-3.176, 3.22, 10.448], [-0.0, 3.249, 10.474], [-7.868, 0.632, 11.262], [-1.567, 0.632, 11.262], [-1.58, 2.61, 11.342], [-7.856, 2.612, 11.344], [-4.719, 0.515, 11.458], [-4.721, 2.557, 11.765], [-7.67, 0.607, 13.396], [-1.751, 0.603, 13.398], [-6.91, 3.14, 13.67], [-2.516, 3.14, 13.67], [-9.428, 0.931, 14.351], [-4.713, 4.626, 14.305], [-9.428, 3.088, 14.897], [-7.028, 4.399, 15.901], [-2.394, 4.398, 15.9], [-3.293, 1.85, 15.952], [-6.131, 1.85, 15.953], [-9.429, 0.597, 16.582], [-4.709, 4.306, 17.458], [-7.072, 0.519, 18.209], [-2.35, 0.52, 18.21], [-7.977, 3.067, 18.175], [-1.445, 3.067, 18.176], [-4.711, 1.864, 18.973], [-9.427, 0.438, 19.786], [-2.317, 1.763, 20.543], [-7.106, 1.762, 20.548], [-3.234, 4.347, 20.554], [-6.192, 4.345, 20.556]]}, "structure_relaxed_in_r2scan": {"lattice_angstrom": [[0.0, 5.098, 0.0], [-9.436, 0.0, 0.0], [-3.143, -0.148, 37.847]], "species": ["Zr", "Zr", "Si", "Si", "Zr", "Zr", "Zr", "Zr", "N", "Ga", "Ga", "N", "N", "N", "Al", "N", "N", "Al", "Al", "N", "N", "Ga", "Ga", "N", "Ga", "N", "N", "Al", "Al", "Al", "N", "N", "N", "N", "Ga", "Ga", "Ga", "Al", "N", "Al", "N", "Al", "N", "Ga", "N", "Ga", "N", "Ga", "N", "Al", "N", "Al", "N", "Al", "N", "Ga", "N", "Ga", "N", "Ga", "N", "Al", "N", "Al", "N", "Al", "N", "Ga", "N", "Ga", "N", "Ga", "N", "Al", "N", "Al", "N", "Al", "N", "Ga", "N", "Ga", "N", "Ga", "N", "Al", "N", "Al", "N", "Al", "N", "Ga", "N", "Ga", "N", "Ga", "N", "Al", "Al", "Al", "N", "N", "N", "N", "N", "N", "Ga", "Ga", "Ga", "Al", "Al", "Al", "N", "N", "N", "N", "N", "Ga", "Ga", "N", "Zr", "Zr", "Zr", "Si", "Si", "N", "Zr", "Zr", "Si", "Si", "Zr", "Zr", "Zr", "Zr", "Si", "Si", "Zr", "Zr", "Zr", "Zr", "Si", "Si", "Zr", "Zr"], "cartesian_positions_angstrom": [[-6.291, 3.287, -16.657], [-1.573, 2.036, -15.898], [-8.548, 3.238, -15.126], [-4.034, 3.238, -15.126], [-7.903, 0.636, -14.658], [-4.679, 0.636, -14.658], [-1.573, 4.7, -14.238], [-6.291, 3.123, -13.524], [-6.291, 0.546, -13.239], [-2.947, 2.443, -13.112], [-0.198, 2.443, -13.112], [-3.12, 0.538, -13.098], [-9.462, 0.538, -13.098], [-6.291, 3.284, -11.382], [-6.291, 0.097, -11.388], [-3.136, 3.193, -11.333], [-0.009, 3.193, -11.333], [-3.156, 5.087, -11.323], [-9.425, 5.088, -11.322], [-4.725, 0.604, -10.434], [-7.856, 0.604, -10.434], [-4.741, 2.556, -10.469], [-7.841, 2.556, -10.469], [-1.573, 0.566, -10.412], [-1.573, 2.523, -10.396], [-4.719, 3.216, -8.639], [-7.862, 3.216, -8.639], [-4.726, 5.112, -8.628], [-7.856, 5.112, -8.628], [-1.573, 5.102, -8.605], [-1.573, 3.209, -8.601], [-3.152, 0.582, -7.711], [-9.43, 0.582, -7.711], [-6.291, 0.59, -7.713], [-6.291, 2.553, -7.725], [-3.157, 2.544, -7.716], [-9.425, 2.544, -7.716], [-6.291, 0.011, -5.902], [-6.291, 3.213, -5.904], [-3.147, 0.008, -5.899], [-3.147, 3.211, -5.9], [-9.434, 0.008, -5.899], [-9.434, 3.211, -5.9], [-7.864, 2.55, -4.994], [-7.864, 0.584, -4.994], [-4.718, 2.55, -4.994], [-4.718, 0.584, -4.994], [-1.573, 2.55, -4.994], [-1.573, 0.584, -4.994], [-4.718, 0.012, -3.178], [-4.718, 3.217, -3.178], [-1.573, 0.012, -3.178], [-1.573, 3.217, -3.178], [-7.864, 0.012, -3.178], [-7.864, 3.217, -3.178], [-6.291, 2.55, -2.27], [-6.291, 0.584, -2.27], [-3.145, 2.55, -2.27], [-3.145, 0.584, -2.27], [-9.436, 2.55, -2.27], [-9.436, 0.584, -2.27], [-3.145, 0.012, -0.454], [-3.145, 3.217, -0.454], [-9.436, 0.012, -0.454], [-9.436, 3.217, -0.454], [-6.291, 0.012, -0.454], [-6.291, 3.217, -0.454], [-4.718, 2.55, 0.454], [-4.718, 0.584, 0.454], [-1.573, 2.55, 0.454], [-1.573, 0.584, 0.454], [-7.864, 2.55, 0.454], [-7.864, 0.584, 0.454], [-1.573, 0.012, 2.27], [-1.573, 3.217, 2.27], [-7.864, 0.012, 2.27], [-7.864, 3.217, 2.27], [-4.718, 0.012, 2.27], [-4.718, 3.217, 2.27], [-3.145, 2.55, 3.178], [-3.145, 0.584, 3.178], [-9.436, 2.55, 3.178], [-9.436, 0.584, 3.178], [-6.291, 2.55, 3.178], [-6.291, 0.584, 3.178], [-9.436, 0.012, 4.994], [-9.436, 3.217, 4.994], [-6.291, 0.012, 4.994], [-6.291, 3.217, 4.994], [-3.145, 0.012, 4.994], [-3.145, 3.217, 4.994], [-1.572, 2.552, 5.905], [-1.574, 0.588, 5.9], [-7.864, 2.552, 5.905], [-7.862, 0.588, 5.9], [-4.718, 2.548, 5.892], [-4.718, 0.589, 5.892], [-4.718, 5.109, 7.702], [-7.858, 5.114, 7.716], [-1.578, 5.114, 7.716], [-4.718, 3.218, 7.702], [-7.862, 3.216, 7.729], [-1.574, 3.216, 7.729], [0.0, 0.596, 8.599], [-6.278, 0.59, 8.611], [-3.158, 0.59, 8.611], [-6.276, 2.547, 8.619], [-3.16, 2.547, 8.619], [0.0, 2.553, 8.636], [-9.436, 5.144, 10.418], [-6.273, 5.129, 10.434], [-3.163, 5.129, 10.434], [-6.258, 3.235, 10.425], [-3.178, 3.235, 10.425], [0.0, 3.251, 10.479], [-7.863, 0.639, 11.241], [-1.573, 0.639, 11.241], [-1.596, 2.614, 11.355], [-7.84, 2.614, 11.355], [-4.718, 0.568, 11.398], [-4.718, 2.585, 11.769], [-7.684, 0.603, 13.409], [-1.75, 0.603, 13.409], [-6.884, 3.138, 13.666], [-2.55, 3.138, 13.665], [-9.435, 0.927, 14.328], [-4.717, 4.705, 14.253], [-9.435, 3.137, 14.864], [-7.033, 4.398, 15.881], [-2.4, 4.398, 15.881], [-3.288, 1.848, 15.939], [-6.146, 1.848, 15.939], [-9.435, 0.656, 16.562], [-4.716, 4.322, 17.456], [-7.081, 0.538, 18.187], [-2.352, 0.538, 18.187], [-7.977, 3.083, 18.165], [-1.456, 3.083, 18.165], [-4.716, 1.877, 18.963], [-9.435, 0.467, 19.764], [-2.331, 1.804, 20.542], [-7.102, 1.804, 20.542], [-3.248, 4.38, 20.527], [-6.185, 4.38, 20.527]]}}, {"contact_face": "(112)", "contact_strains_percent": [0.6, -5.3], "area_angstrom2": 48.1, "formula": "Al27Ga28N58Si10Zr22", "electron_barrier_eV": 1.21, "hole_barrier_eV": 2.98, "interface_energy_J_per_m2": 0.34, "rough_electron_barrier_at_the_opposite_face_eV": 1.57, "k_mesh": [6, 4, 1], "largest_force_eV_per_angstrom": 0.123, "relaxation_settled": true, "thickest_mixed_layer_angstrom": 3.0, "contact_atoms": 32, "contact_atoms_over_3.6_angstrom_from_the_semiconductors": 15, "structure_from_the_learned_potential": {"lattice_angstrom": [[0.0, 5.098, 0.0], [-9.436, 0.0, 0.0], [-3.129, 0.831, 38.197]], "species": ["Zr", "Zr", "Si", "Si", "Zr", "Zr", "Zr", "Zr", "N", "Ga", "Ga", "N", "N", "N", "Al", "N", "N", "Al", "Al", "N", "N", "Ga", "Ga", "N", "Ga", "N", "N", "Al", "Al", "Al", "N", "N", "N", "N", "Ga", "Ga", "Ga", "Al", "N", "Al", "N", "Al", "N", "Ga", "N", "Ga", "N", "Ga", "N", "Al", "N", "Al", "N", "Al", "N", "Ga", "N", "Ga", "N", "Ga", "N", "Al", "N", "Al", "N", "Al", "N", "Ga", "N", "Ga", "N", "Ga", "N", "Al", "N", "Al", "N", "Al", "N", "Ga", "N", "Ga", "N", "Ga", "N", "Al", "N", "Al", "N", "Al", "N", "Ga", "N", "Ga", "N", "Ga", "N", "Al", "Al", "Al", "N", "N", "N", "Ga", "Ga", "N", "N", "N", "Ga", "Al", "Al", "N", "N", "Al", "N", "N", "N", "N", "Ga", "Ga", "Zr", "Zr", "Zr", "Zr", "Si", "Si", "N", "Zr", "Zr", "Zr", "Si", "Si", "Zr", "Zr", "Zr", "Zr", "Si", "Si", "Zr", "Zr", "Zr", "Zr", "Si", "Si", "Zr"], "cartesian_positions_angstrom": [[-6.293, 2.477, -16.716], [-1.575, 3.711, -15.941], [-8.52, 2.53, -15.195], [-4.07, 2.532, -15.192], [-4.672, 5.102, -14.73], [-7.915, 5.1, -14.734], [-1.574, 0.972, -14.189], [-6.296, 2.533, -13.472], [-6.294, 0.406, -13.274], [-2.932, 3.323, -13.207], [-0.203, 3.32, -13.206], [-3.196, 0.224, -13.134], [-9.388, 0.224, -13.132], [-6.291, 3.169, -11.436], [-6.291, 5.073, -11.404], [-3.143, 3.223, -11.299], [-9.44, 3.223, -11.297], [-3.167, 5.136, -11.26], [-9.414, 5.137, -11.258], [-4.756, 0.578, -10.446], [-7.826, 0.578, -10.444], [-4.734, 2.53, -10.455], [-7.848, 2.53, -10.453], [-1.573, 0.597, -10.419], [-1.574, 2.544, -10.408], [-4.725, 3.203, -8.654], [-7.858, 3.203, -8.652], [-4.732, 5.097, -8.612], [-7.848, 5.097, -8.611], [-1.572, 5.102, -8.59], [-1.573, 3.212, -8.615], [-9.427, 0.579, -7.723], [-3.156, 0.579, -7.724], [-6.291, 0.578, -7.713], [-3.153, 2.545, -7.713], [-9.429, 2.545, -7.712], [-6.291, 2.542, -7.715], [-6.29, 0.007, -5.889], [-6.291, 3.21, -5.912], [-3.147, 0.008, -5.892], [-3.148, 3.212, -5.91], [-9.433, 0.008, -5.892], [-9.434, 3.212, -5.91], [-7.864, 2.55, -4.994], [-7.864, 0.584, -4.994], [-4.718, 2.55, -4.994], [-4.718, 0.584, -4.994], [-1.573, 2.55, -4.994], [-1.573, 0.584, -4.994], [-4.718, 0.012, -3.178], [-4.718, 3.217, -3.178], [-1.573, 0.012, -3.178], [-1.573, 3.217, -3.178], [-7.864, 0.012, -3.178], [-7.864, 3.217, -3.178], [-6.291, 2.55, -2.27], [-6.291, 0.584, -2.27], [-3.145, 2.55, -2.27], [-3.145, 0.584, -2.27], [-9.436, 2.55, -2.27], [-9.436, 0.584, -2.27], [-3.145, 0.012, -0.454], [-3.145, 3.217, -0.454], [-9.436, 0.012, -0.454], [-9.436, 3.217, -0.454], [-6.291, 0.012, -0.454], [-6.291, 3.217, -0.454], [-4.718, 2.55, 0.454], [-4.718, 0.584, 0.454], [-1.573, 2.55, 0.454], [-1.573, 0.584, 0.454], [-7.864, 2.55, 0.454], [-7.864, 0.584, 0.454], [-1.573, 0.012, 2.27], [-1.573, 3.217, 2.27], [-7.864, 0.012, 2.27], [-7.864, 3.217, 2.27], [-4.718, 0.012, 2.27], [-4.718, 3.217, 2.27], [-3.145, 2.55, 3.178], [-3.145, 0.584, 3.178], [-9.436, 2.55, 3.178], [-9.436, 0.584, 3.178], [-6.291, 2.55, 3.178], [-6.291, 0.584, 3.178], [-9.436, 0.012, 4.994], [-9.436, 3.217, 4.994], [-6.291, 0.012, 4.994], [-6.291, 3.217, 4.994], [-3.145, 0.012, 4.994], [-3.145, 3.217, 4.994], [-1.568, 2.552, 5.889], [-1.57, 0.588, 5.912], [-7.868, 2.552, 5.888], [-7.867, 0.588, 5.912], [-4.718, 2.548, 5.882], [-4.718, 0.586, 5.91], [-4.717, 5.1, 7.702], [-7.876, 5.11, 7.706], [-1.559, 5.11, 7.707], [-7.878, 3.217, 7.729], [-4.718, 3.206, 7.725], [-1.558, 3.217, 7.73], [-6.303, 2.534, 8.58], [-3.133, 2.533, 8.581], [-3.138, 0.578, 8.614], [-6.298, 0.578, 8.614], [-9.436, 0.595, 8.657], [-9.436, 2.559, 8.646], [-6.341, 5.104, 10.402], [-3.094, 5.104, 10.403], [-6.348, 3.213, 10.416], [-3.091, 3.212, 10.418], [-9.434, 0.068, 10.471], [-9.437, 3.275, 10.525], [-4.718, 0.434, 11.286], [-1.567, 0.661, 11.355], [-7.867, 0.66, 11.358], [-1.557, 2.629, 11.421], [-7.879, 2.629, 11.421], [-4.722, 2.521, 11.535], [-4.703, 4.805, 13.353], [-1.723, 0.653, 13.556], [-7.687, 0.656, 13.557], [-6.879, 3.215, 13.82], [-2.527, 3.212, 13.821], [-9.422, 0.314, 14.588], [-4.703, 1.917, 14.783], [-9.419, 3.287, 15.107], [-3.233, 4.542, 16.224], [-7.084, 1.997, 16.184], [-2.323, 1.998, 16.182], [-6.175, 4.541, 16.226], [-9.419, 0.677, 16.826], [-4.702, 2.098, 17.772], [-7.986, 3.332, 18.461], [-2.329, 0.782, 18.489], [-7.077, 0.784, 18.491], [-1.42, 3.33, 18.462], [-4.702, 4.535, 19.25], [-9.421, 0.868, 20.062], [-3.223, 2.054, 20.83], [-7.098, 4.637, 20.818], [-2.31, 4.638, 20.816], [-6.188, 2.054, 20.832]]}, "structure_relaxed_in_r2scan": {"lattice_angstrom": [[0.0, 5.098, 0.0], [-9.436, 0.0, 0.0], [-3.144, 0.601, 38.181]], "species": ["Zr", "Zr", "Si", "Si", "Zr", "Zr", "Zr", "Zr", "N", "Ga", "Ga", "N", "N", "N", "Al", "N", "N", "Al", "Al", "N", "N", "Ga", "Ga", "N", "Ga", "N", "N", "Al", "Al", "Al", "N", "N", "N", "N", "Ga", "Ga", "Ga", "Al", "N", "Al", "N", "Al", "N", "Ga", "N", "Ga", "N", "Ga", "N", "Al", "N", "Al", "N", "Al", "N", "Ga", "N", "Ga", "N", "Ga", "N", "Al", "N", "Al", "N", "Al", "N", "Ga", "N", "Ga", "N", "Ga", "N", "Al", "N", "Al", "N", "Al", "N", "Ga", "N", "Ga", "N", "Ga", "N", "Al", "N", "Al", "N", "Al", "N", "Ga", "N", "Ga", "N", "Ga", "N", "Al", "Al", "Al", "N", "N", "N", "Ga", "Ga", "N", "N", "N", "Ga", "Al", "Al", "N", "N", "Al", "N", "N", "N", "N", "Ga", "Ga", "Zr", "Zr", "Zr", "Zr", "Si", "Si", "N", "Zr", "Zr", "Zr", "Si", "Si", "Zr", "Zr", "Zr", "Zr", "Si", "Si", "Zr", "Zr", "Zr", "Zr", "Si", "Si", "Zr"], "cartesian_positions_angstrom": [[-6.291, 2.574, -16.711], [-1.573, 3.755, -15.946], [-8.531, 2.587, -15.178], [-4.051, 2.587, -15.178], [-4.677, 5.191, -14.699], [-7.905, 5.191, -14.699], [-1.573, 1.08, -14.211], [-6.291, 2.627, -13.526], [-6.291, 0.38, -13.275], [-2.942, 3.383, -13.207], [-0.203, 3.383, -13.207], [-3.156, 0.26, -13.124], [-9.425, 0.26, -13.124], [-6.291, 3.179, -11.419], [-6.291, 5.078, -11.423], [-3.142, 3.251, -11.286], [-9.44, 3.252, -11.286], [-3.162, 5.163, -11.263], [-9.419, 5.164, -11.263], [-4.756, 0.594, -10.437], [-7.825, 0.594, -10.437], [-4.739, 2.545, -10.47], [-7.843, 2.546, -10.47], [-1.573, 0.622, -10.395], [-1.572, 2.569, -10.418], [-4.723, 3.211, -8.64], [-7.859, 3.211, -8.64], [-4.733, 5.107, -8.625], [-7.849, 5.107, -8.625], [-1.573, 5.116, -8.594], [-1.573, 3.226, -8.602], [-9.424, 0.588, -7.711], [-3.158, 0.588, -7.711], [-6.291, 0.588, -7.707], [-3.153, 2.552, -7.72], [-9.428, 2.552, -7.72], [-6.291, 2.549, -7.723], [-6.291, 0.008, -5.899], [-6.291, 3.21, -5.903], [-3.149, 0.007, -5.899], [-3.148, 3.21, -5.9], [-9.433, 0.007, -5.899], [-9.434, 3.209, -5.9], [-7.864, 2.55, -4.994], [-7.864, 0.584, -4.994], [-4.718, 2.55, -4.994], [-4.718, 0.584, -4.994], [-1.573, 2.55, -4.994], [-1.573, 0.584, -4.994], [-4.718, 0.012, -3.178], [-4.718, 3.217, -3.178], [-1.573, 0.012, -3.178], [-1.573, 3.217, -3.178], [-7.864, 0.012, -3.178], [-7.864, 3.217, -3.178], [-6.291, 2.55, -2.27], [-6.291, 0.584, -2.27], [-3.145, 2.55, -2.27], [-3.145, 0.584, -2.27], [-9.436, 2.55, -2.27], [-9.436, 0.584, -2.27], [-3.145, 0.012, -0.454], [-3.145, 3.217, -0.454], [-9.436, 0.012, -0.454], [-9.436, 3.217, -0.454], [-6.291, 0.012, -0.454], [-6.291, 3.217, -0.454], [-4.718, 2.55, 0.454], [-4.718, 0.584, 0.454], [-1.573, 2.55, 0.454], [-1.573, 0.584, 0.454], [-7.864, 2.55, 0.454], [-7.864, 0.584, 0.454], [-1.573, 0.012, 2.27], [-1.573, 3.217, 2.27], [-7.864, 0.012, 2.27], [-7.864, 3.217, 2.27], [-4.718, 0.012, 2.27], [-4.718, 3.217, 2.27], [-3.145, 2.55, 3.178], [-3.145, 0.584, 3.178], [-9.436, 2.55, 3.178], [-9.436, 0.584, 3.178], [-6.291, 2.55, 3.178], [-6.291, 0.584, 3.178], [-9.436, 0.012, 4.994], [-9.436, 3.217, 4.994], [-6.291, 0.012, 4.994], [-6.291, 3.217, 4.994], [-3.145, 0.012, 4.994], [-3.145, 3.217, 4.994], [-1.566, 2.554, 5.904], [-1.57, 0.592, 5.897], [-7.87, 2.554, 5.904], [-7.867, 0.592, 5.897], [-4.718, 2.551, 5.895], [-4.718, 0.59, 5.893], [-4.718, 5.109, 7.705], [-7.877, 5.119, 7.712], [-1.559, 5.119, 7.712], [-7.884, 3.224, 7.724], [-4.718, 3.215, 7.714], [-1.552, 3.224, 7.724], [-6.304, 2.541, 8.594], [-3.132, 2.541, 8.594], [-3.138, 0.586, 8.594], [-6.299, 0.586, 8.594], [-9.436, 0.6, 8.647], [-9.436, 2.566, 8.677], [-6.345, 5.117, 10.404], [-3.091, 5.117, 10.404], [-6.347, 3.23, 10.394], [-3.09, 3.229, 10.394], [-9.436, 0.081, 10.492], [-9.436, 3.28, 10.529], [-4.718, 0.48, 11.252], [-1.574, 0.664, 11.345], [-7.862, 0.664, 11.345], [-1.568, 2.634, 11.451], [-7.868, 2.633, 11.451], [-4.718, 2.564, 11.548], [-4.717, 4.831, 13.301], [-1.743, 0.584, 13.573], [-7.692, 0.584, 13.573], [-6.868, 3.176, 13.77], [-2.567, 3.176, 13.77], [-9.435, 0.34, 14.554], [-4.718, 1.896, 14.81], [-9.435, 3.16, 15.033], [-3.255, 4.448, 16.196], [-7.11, 1.901, 16.2], [-2.325, 1.901, 16.2], [-6.179, 4.448, 16.196], [-9.436, 0.537, 16.789], [-4.717, 1.967, 17.767], [-7.998, 3.219, 18.479], [-2.336, 0.664, 18.466], [-7.099, 0.664, 18.466], [-1.437, 3.219, 18.479], [-4.717, 4.425, 19.244], [-9.435, 0.718, 20.075], [-3.247, 1.906, 20.806], [-7.097, 4.487, 20.836], [-2.338, 4.487, 20.836], [-6.188, 1.906, 20.806]]}}], "notes_on_the_results": {"notes": ["in cell 2 one or more of the contact's atoms have at least four N neighbours, as in their nitride, which the mixed layer's thickness can miss; the barrier is that of this reacted interface", "in cells 1 and 2 the two interfaces together hold much more N than the semiconductor's formula gives, as the search could add and remove atoms; a real contact with less N to draw on could have another barrier", "in 2 of its 4 cells the two crystals have mixed, so the interface isn't abrupt: the barrier there is that of the mixed layer found, and not of the contact's own crystal and face, and the interface energy includes the heat of that reaction, as far as this thin cell and short search let it go", "the search could add or remove atoms at the chemical potentials given, as if from a reservoir, and the interface energy includes what that gained; had the two crystals been their only source, with pure elements left over or the alloy's proportions shifted, the same cells would give 0.75 J/m², or less if those elements reacted in turn"]}, "run_times": ["structure search with the learned potential PET-MAD, 5 runs (93 to 145 atoms): 529 to 687 s each on 16 vCPUs (AMD EPYC, Intel Xeon).", "r²SCAN relaxation in our DFT code, 4 runs (131 to 145 atoms): 271 to 619 s each on 16 vCPUs (AMD EPYC).", "r²SCAN single point in our DFT code (131 atoms): 446 s on 16 vCPUs (AMD EPYC).", "r²SCAN single point in our DFT code, 3 runs (138 to 145 atoms): 133 to 148 s each on 16 vCPUs (AMD EPYC)."]}